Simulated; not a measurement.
{"formula": "Ca4Al2Si2O11", "space_group": "C2", "property": "phonon spectrum", "method": {"name": "harmonic phonons by finite displacements in r²SCAN", "program": "The DFT code for the forces and phonopy 4.13 for the interpolation, with our own scripts for the force constants and sums", "known_error": "In our tests of r²SCAN on insulators without moments, the highest optical frequency at Γ, without any longitudinal shift, was typically 1.3% from the measured one (91 crystals) and the entropy at 298 K 1.2% (62), with nine in ten within about 6 and 4%, but one soft polar mode was 30% too low."}, "notes": ["The force constants are from frozen waves at 6 distinct wavevectors, on a superlattice that is at least 10 Å across.", "The LO–TO splitting is from Born charges and ε∞ found by perturbation theory with r²SCAN.", "The optical frequencies at Γ are without the shift of the longitudinal modes.", "The sums over the modes are given whether or not the crystal survives to each temperature, and leave out anharmonicity and thermal expansion.", "An instability between the calculated wavevectors could be missed, as could a weak one to a uniform strain.", "The Debye temperature is that of a Debye spectrum with the same mean frequency, and can lie far from the usual one, which rests on the sound waves.", "The dispersion's lines are in the reciprocal axes of the conventional cell, and run from Γ up to the wave that doubles the primitive cell. A point with * is interpolated, which is least sure for the lowest branches, and can make a real mode imaginary. At ζ = 0 the longitudinal modes have their shift for that direction.", "Wavevectors q are in the reciprocal axes of the conventional cell.", "The remaining notes are on the crystal's structure and ground state.", "The gap in r²SCAN is typically 20 to 30% too narrow, by our tests."], "structure": {"cell": {"a": 9.146, "b": 5.206, "c": 9.125, "beta": 109.52}, "sites": [["Ca", "2a", 0, 0, 0], ["Ca", "2b", 0, 0.5685, 0.5], ["Ca", "4c", 0.2382, 0.5061, 0.2215], ["Al", "4c", 0.1277, 0.507, 0.8793], ["Si", "4c", 0.1095, 0.0157, 0.3389], ["O", "2a", 0, 0.5334, 0], ["O", "4c", 0.0163, 0.7931, 0.7535], ["O", "4c", 0.0203, 0.2893, 0.2812], ["O", "4c", 0.1662, 0.9541, 0.5193], ["O", "4c", 0.2249, 0.2251, 0.9906], ["O", "4c", 0.2483, 0.9957, 0.2622]], "relaxed_in": "r²SCAN", "starting_structure": "a calculated one from the Materials Cloud three-dimensional crystals database, as copied in the data set Massive Atomic Diversity"}, "values": {"has_imaginary_modes": false, "highest_frequency_cm-1": 1142, "optical_frequencies_at_gamma_cm-1": [90, 101, 133, 136, 144, 155, 158, 168, 186, 187, 203, 209, 213, 213, 222, 224, 229, 254, 254, 257, 270, 283, 305, 313, 371, 376, 377, 386, 397, 413, 421, 451, 455, 465, 478, 491, 498, 514, 514, 526, 529, 558, 598, 646, 660, 796, 851, 852, 869, 870, 910, 919, 1058, 1083], "highest_longitudinal_frequency_at_gamma_cm-1": 1142, "frequencies_at_zone_boundary_cm-1": {"q = (1/2, 1/2, 0)": [55, 109, 132, 140, 144, 155, 159, 171, 173, 184, 187, 192, 209, 215, 223, 226, 234, 241, 258, 268, 280, 288, 294, 304, 309, 321, 346, 358, 367, 372, 384, 390, 392, 412, 422, 432, 461, 471, 487, 520, 525, 532, 553, 560, 562, 612, 644, 722, 755, 854, 871, 876, 883, 944, 973, 1053, 1058], "q = (0, 0, 1/2)": [74, 74, 80, 94, 108, 114, 130, 165, 165, 176, 181, 182, 190, 192, 202, 204, 210, 221, 225, 230, 237, 245, 262, 276, 288, 295, 334, 368, 372, 393, 396, 404, 412, 417, 457, 458, 471, 479, 507, 508, 514, 527, 527, 562, 574, 622, 646, 660, 833, 852, 853, 869, 871, 912, 918, 1059, 1142], "q = (1/2, 1/2, 1/2)": [74, 91, 126, 138, 146, 157, 160, 167, 175, 183, 190, 193, 207, 213, 217, 223, 232, 244, 258, 268, 286, 291, 298, 306, 316, 328, 349, 352, 362, 368, 376, 389, 391, 404, 418, 438, 472, 480, 494, 506, 511, 544, 552, 563, 576, 597, 644, 723, 752, 854, 871, 876, 881, 946, 970, 1053, 1062], "q = (1, 0, 1/2)": [91, 115, 120, 131, 152, 155, 162, 169, 177, 178, 185, 187, 208, 214, 228, 230, 238, 249, 253, 267, 272, 283, 284, 296, 314, 323, 339, 358, 369, 369, 384, 389, 401, 409, 421, 427, 463, 482, 487, 513, 531, 538, 555, 557, 560, 613, 658, 702, 763, 857, 858, 878, 884, 950, 974, 1053, 1055], "q = (1, 0, 0)": [91, 107, 112, 131, 152, 156, 160, 169, 174, 175, 183, 194, 214, 215, 228, 228, 238, 245, 248, 267, 276, 293, 296, 304, 311, 322, 337, 356, 364, 370, 374, 388, 392, 408, 419, 436, 469, 483, 492, 513, 514, 546, 557, 558, 576, 594, 658, 702, 761, 858, 858, 878, 881, 959, 965, 1054, 1057]}, "dispersion_cm-1": {"(ζ, 0, 0)": {"ζ = 0": [0, 0, 0, 90, 101, 136, 143, 152, 155, 168, 186, 187, 193, 203, 211, 213, 214, 223, 227, 229, 254, 256, 270, 283, 284, 313, 313, 371, 377, 381, 386, 399, 421, 426, 455, 465, 475, 491, 493, 511, 514, 526, 529, 553, 580, 598, 660, 660, 799, 851, 861, 870, 909, 919, 948, 1058, 1091], "ζ = 1/2*": [71, 84, 116, 122, 145, 149, 162, 172, 175, 180, 186, 189, 190, 205, 210, 217, 222, 230, 238, 245, 253, 266, 272, 290, 304, 308, 318, 352, 369, 378, 388, 399, 409, 427, 437, 446, 472, 494, 499, 502, 524, 534, 539, 556, 577, 590, 659, 683, 780, 856, 861, 870, 901, 932, 961, 1052, 1080], "ζ = 1": [91, 107, 112, 131, 152, 156, 160, 169, 174, 175, 183, 194, 214, 215, 228, 228, 238, 245, 248, 267, 276, 293, 296, 304, 311, 322, 337, 356, 364, 370, 374, 388, 392, 408, 419, 436, 469, 483, 492, 513, 514, 546, 557, 558, 576, 594, 658, 702, 761, 858, 858, 878, 881, 959, 965, 1054, 1057]}, "(0, ζ, 0)": {"ζ = 0": [0, 0, 0, 90, 102, 133, 138, 144, 156, 158, 174, 187, 202, 209, 209, 213, 222, 224, 228, 243, 254, 257, 267, 280, 291, 305, 313, 371, 376, 381, 387, 397, 413, 441, 451, 462, 478, 488, 498, 507, 514, 525, 529, 558, 563, 599, 646, 680, 796, 852, 860, 869, 910, 915, 955, 1064, 1083], "ζ = 1/2*": [95, 124, 128, 134, 144, 162, 168, 169, 181, 183, 195, 206, 213, 219, 219, 226, 233, 234, 246, 252, 274, 287, 294, 295, 309, 316, 323, 349, 370, 378, 385, 393, 404, 414, 425, 441, 464, 476, 499, 513, 516, 526, 549, 561, 571, 602, 643, 728, 751, 863, 863, 876, 885, 950, 966, 1055, 1055], "ζ = 1": [91, 107, 112, 131, 152, 156, 160, 169, 174, 175, 183, 194, 214, 215, 228, 228, 238, 245, 248, 267, 276, 293, 296, 304, 311, 322, 337, 356, 364, 370, 374, 388, 392, 408, 419, 436, 469, 483, 492, 513, 514, 546, 557, 558, 576, 594, 658, 702, 761, 858, 858, 878, 881, 959, 965, 1054, 1057]}, "(0, 0, ζ)": {"ζ = 0": [0, 0, 0, 90, 101, 134, 136, 145, 155, 159, 168, 186, 189, 203, 212, 213, 215, 224, 229, 249, 254, 254, 257, 270, 283, 313, 338, 374, 377, 386, 396, 406, 414, 421, 451, 455, 465, 478, 491, 514, 514, 526, 529, 541, 598, 620, 646, 660, 832, 851, 854, 870, 870, 913, 919, 1058, 1142], "ζ = 1/4*": [43, 43, 89, 94, 103, 120, 128, 133, 161, 169, 172, 186, 189, 202, 208, 211, 214, 222, 230, 243, 247, 256, 263, 271, 280, 291, 346, 370, 375, 388, 398, 402, 411, 420, 454, 456, 468, 478, 500, 511, 515, 526, 528, 547, 589, 621, 646, 660, 833, 851, 854, 870, 871, 913, 918, 1058, 1142], "ζ = 1/2": [74, 74, 80, 94, 108, 114, 130, 165, 165, 176, 181, 182, 190, 192, 202, 204, 210, 221, 225, 230, 237, 245, 262, 276, 288, 295, 334, 368, 372, 393, 396, 404, 412, 417, 457, 458, 471, 479, 507, 508, 514, 527, 527, 562, 574, 622, 646, 660, 833, 852, 853, 869, 871, 912, 918, 1059, 1142]}}, "density_of_states": {"bin_width_cm-1": 100, "percent_of_modes": [3, 19, 21, 13, 13, 12, 3, 3, 7, 4, 3, 0]}, "mean_frequency_cm-1": 424, "mean_frequency_by_element_cm-1": {"Ca": 211, "Al": 421, "Si": 597, "O": 470}, "debye_temperature_of_the_mean_frequency_K": 813, "widest_gap_cm-1": 74, "branch_groups": [{"branches": 46, "range_cm-1": [0, 622], "kinetic_energy_percent": {"O": 54, "Ca": 26, "Al": 12}}, {"branches": 3, "range_cm-1": [643, 833], "kinetic_energy_percent": {"O": 84, "Al": 12}}, {"branches": 6, "range_cm-1": [851, 975], "kinetic_energy_percent": {"O": 75, "Si": 24}}, {"branches": 2, "range_cm-1": [1049, 1142], "kinetic_energy_percent": {"O": 58, "Si": 42}}], "zero_point_energy_meV_per_atom": 78.8, "vibrational_free_energy_meV_per_atom": {"50 K": 79, "100 K": 78, "200 K": 71, "298 K": 57, "600 K": -19, "1000 K": -173}, "vibrational_entropy_J_per_K_mol_atoms": {"50 K": 0.6, "100 K": 3.3, "200 K": 10.3, "298 K": 16.6, "600 K": 30.8, "1000 K": 42.7}, "isochoric_heat_capacity_J_per_K_mol_atoms": {"50 K": 1.8, "100 K": 6.6, "200 K": 13.7, "298 K": 17.7, "600 K": 22.4, "1000 K": 23.9}, "isochoric_specific_heat_at_298_K_J_per_g_K": 0.752, "mean_on_site_force_constant_N_per_m": {"Ca": 127, "Al": 317, "Si": 751, "O": 274}, "rms_displacement_along_one_axis_at_298_K_Å": {"Ca": 0.083, "Al": 0.061, "Si": 0.059, "O": 0.085}, "rms_displacement_along_one_axis_at_0_K_Å": {"Ca": 0.049, "Al": 0.042, "Si": 0.039, "O": 0.057}, "rms_displacement_by_axis_at_298_K_Å": {"Ca": {"a": 0.093, "b": 0.085, "c": 0.072}, "Al": {"a": 0.062, "b": 0.06, "c": 0.061}, "Si": {"a": 0.062, "b": 0.06, "c": 0.055}, "O": {"a": 0.089, "b": 0.086, "c": 0.082}}}, "ground_state": {"method": "r²SCAN", "program": "dft", "energy_above_hull_meV_per_atom": 34, "magnetic_order": "none"}, "notes_on_the_results": {"notes": ["The zone's boundary is listed only where a wave doubles the cell. The softest mode there has 65% of its kinetic energy on O and 29% on Ca. O moves furthest."]}, "run_times": {"this_property": ["r²SCAN single point, 61 runs (19 atoms, 72 k-points): 15 to 29 s each on 4 vCPUs (AMD EPYC), summing to 22 min.", "r²SCAN single point, 202 runs (38 atoms, 36 k-points): 14 to 26 s each on 16 vCPUs (AMD EPYC), summing to 65 min.", "r²SCAN DFPT permittivity and Born charges with their ground state (19 atoms, 64 k-points, further k-points of its own for the field's response): 18 s on 16 vCPUs (AMD EPYC).", "phonopy, phonon spectrum and thermal properties from given force constants (19 atoms): 11 s on 4 vCPUs (AMD EPYC).", "phonopy, phonon density of states from given force constants (19 atoms): 5 s on 4 vCPUs (AMD EPYC).", "phonopy, phonon dispersion from given force constants (19 atoms): 2 s on 4 vCPUs (AMD EPYC).", "Together these used 19 vCPU-hours."]}}